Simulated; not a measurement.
{"series": "Permittivity and gap: a (hkl) superlattice of perovskite SrTiO₃ and SrHfO₃, with 3 and 1 planes of cations in turn, stress-free", "what_changes": "the layers' plane", "about": "These values are gathered from the members' own records, and the series may have further members that aren't given here. A pair of members is compared in the methods that have both. The methods disagree on it if two put it in opposite orders, each by more than any stated margin, and it's otherwise too close to tell if one is within that margin. Signs are counted likewise. A percentage is null where the mean size is within the margin. Agreement between methods doesn't show that they're right.", "quantities": [{"quantity": "1000 over the static permittivity normal to the layers", "methods_and_checks": ["DFT in VASP at 0 K, in small ordered cells, from structures that the learned potential PET-MAD proposed. Each functional has its own relaxations. A ferroelectric cell's permittivity is that of one frozen domain. So a dopant or strain that makes it more polar can lower it here, and yet raise it at room temperature, by bringing the Curie point nearer. No such permittivity has a check against measurements. Of the checks against measurements that bear on such cells, r²SCAN+rVV10 passed 2 and missed 2, as the members' records say. None was of a superlattice. Undoped SrTiO₃ is slightly ferroelectric here in r²SCAN+rVV10 and PBEsol, but not in the LDA, so a change that undoes this can raise its permittivity. The real crystal isn't polar even when cold, because of its ions' quantum motion, which is left out here."], "members": [{"member": "(001)", "note": "By formal charges, its ions' shifts give a polarisation in µC/cm² of 13 in r²SCAN+rVV10, 15.6 in PBEsol and 3.4 in the LDA. Its own record lists a doubt.", "r²SCAN+rVV10": 13.0, "PBEsol": 11.6, "LDA": 11.4}, {"member": "(110)", "note": "By formal charges, its ions' shifts give a polarisation in µC/cm² of 14.6 in r²SCAN+rVV10, 15.9 in PBEsol and 11.9 in the LDA. Its own record lists a doubt.", "r²SCAN+rVV10": 12.8, "PBEsol": 11.4, "LDA": 13.2}, {"member": "(111)", "r²SCAN+rVV10": 8.8, "PBEsol": 7.2, "LDA": 10.1}], "agreement": {"margin": 0.4, "all methods": {"on_each_member's_sign": {"agree": 3, "disagree": 0}, "on_each_pair's_order": {"agree": 2, "disagree": 0, "too_close_to_tell": 1}}, "PBEsol against r²SCAN+rVV10": {"on_each_member's_sign": {"agree": 3, "disagree": 0}, "on_each_pair's_order": {"agree": 2, "disagree": 0, "too_close_to_tell": 1}, "mean_difference": -1.47, "mean_absolute_difference_as_percent_of_the_mean_size": 12.7, "mean_absolute_difference_in_changes_between_members_as_percent_of_their_mean_size": 4.8}, "LDA against r²SCAN+rVV10": {"on_each_member's_sign": {"agree": 3, "disagree": 0}, "on_each_pair's_order": {"agree": 2, "disagree": 0, "too_close_to_tell": 1}, "mean_difference": 0.0333, "mean_absolute_difference_as_percent_of_the_mean_size": 9.5, "mean_absolute_difference_in_changes_between_members_as_percent_of_their_mean_size": 69.0}}}, {"quantity": "1000 over the mean static permittivity", "methods_and_checks": ["DFT in VASP at 0 K, in small ordered cells, from structures that the learned potential PET-MAD proposed. Each functional has its own relaxations. A ferroelectric cell's permittivity is that of one frozen domain. So a dopant or strain that makes it more polar can lower it here, and yet raise it at room temperature, by bringing the Curie point nearer. No such permittivity has a check against measurements. Of the checks against measurements that bear on such cells, r²SCAN+rVV10 passed 2 and missed 2, as the members' records say. None was of a superlattice. Undoped SrTiO₃ is slightly ferroelectric here in r²SCAN+rVV10 and PBEsol, but not in the LDA, so a change that undoes this can raise its permittivity. The real crystal isn't polar even when cold, because of its ions' quantum motion, which is left out here."], "members": [{"member": "(001)", "note": "By formal charges, its ions' shifts give a polarisation in µC/cm² of 13 in r²SCAN+rVV10, 15.6 in PBEsol and 3.4 in the LDA. Its own record lists a doubt.", "r²SCAN+rVV10": 9.7, "PBEsol": 10.7, "LDA": 5.6}, {"member": "(110)", "note": "By formal charges, its ions' shifts give a polarisation in µC/cm² of 14.6 in r²SCAN+rVV10, 15.9 in PBEsol and 11.9 in the LDA. Its own record lists a doubt.", "r²SCAN+rVV10": 12.8, "PBEsol": 11.1, "LDA": 12.6}, {"member": "(111)", "r²SCAN+rVV10": 5.4, "PBEsol": 3.0, "LDA": 7.4}], "agreement": {"margin": 0.4, "all methods": {"on_each_member's_sign": {"agree": 3, "disagree": 0}, "on_each_pair's_order": {"agree": 1, "disagree": 1, "too_close_to_tell": 1}}, "PBEsol against r²SCAN+rVV10": {"on_each_member's_sign": {"agree": 3, "disagree": 0}, "on_each_pair's_order": {"agree": 2, "disagree": 0, "too_close_to_tell": 1}, "mean_difference": -1.03, "mean_absolute_difference_as_percent_of_the_mean_size": 18.3, "mean_absolute_difference_in_changes_between_members_as_percent_of_their_mean_size": 45.9}, "LDA against r²SCAN+rVV10": {"on_each_member's_sign": {"agree": 3, "disagree": 0}, "on_each_pair's_order": {"agree": 2, "disagree": 1}, "mean_difference": -0.767, "mean_absolute_difference_as_percent_of_the_mean_size": 22.6, "mean_absolute_difference_in_changes_between_members_as_percent_of_their_mean_size": 82.4}}}, {"quantity": "the permittivity between fields of ±1 MV/cm normal to the layers", "methods_and_checks": ["DFT in VASP at 0 K, in small ordered cells, from structures that the learned potential PET-MAD proposed. Each functional has its own relaxations. Of the checks against measurements that bear on such cells, r²SCAN+rVV10 passed none and missed 1, as the members' records say. None was of a superlattice."], "members": [{"member": "(001)", "note": "Its own record lists a doubt.", "r²SCAN+rVV10": 75.8, "PBEsol": 84.4, "LDA": 85.5}, {"member": "(110)", "note": "Its own record lists a doubt.", "r²SCAN+rVV10": 78.0, "PBEsol": 87.4, "LDA": 75.3}, {"member": "(111)", "r²SCAN+rVV10": 110.0, "PBEsol": 129.0, "LDA": 96.1}], "agreement": {"margin": 2.9, "all methods": {"on_each_member's_sign": {"agree": 3, "disagree": 0}, "on_each_pair's_order": {"agree": 2, "disagree": 1}}, "PBEsol against r²SCAN+rVV10": {"on_each_member's_sign": {"agree": 3, "disagree": 0}, "on_each_pair's_order": {"agree": 2, "disagree": 0, "too_close_to_tell": 1}, "mean_difference": 12.3, "mean_absolute_difference_as_percent_of_the_mean_size": 14.0, "mean_absolute_difference_in_changes_between_members_as_percent_of_their_mean_size": 30.4}, "LDA against r²SCAN+rVV10": {"on_each_member's_sign": {"agree": 3, "disagree": 0}, "on_each_pair's_order": {"agree": 2, "disagree": 0, "too_close_to_tell": 1}, "mean_difference": -2.3, "mean_absolute_difference_as_percent_of_the_mean_size": 10.0, "mean_absolute_difference_in_changes_between_members_as_percent_of_their_mean_size": 69.0}}}, {"quantity": "the gap, in eV", "methods_and_checks": ["DFT in VASP at 0 K, in small ordered cells, from structures that the learned potential PET-MAD proposed. Each functional has its own relaxations, but for the hybrids and any G₀W₀, which are on the r²SCAN+rVV10 structures. Of the checks against measurements that bear on such cells, HSE06 passed 1 and missed none, as the members' records say. None was of a superlattice."], "members": [{"member": "(001)", "note": "Its own record lists a doubt.", "r²SCAN+rVV10": 2.62, "PBEsol": 2.32, "LDA": 2.04, "HSE06": 3.74, "dielectric-dependent hybrid": 3.83}, {"member": "(110)", "note": "Its own record lists a doubt.", "r²SCAN+rVV10": 2.72, "PBEsol": 2.33, "LDA": 2.35, "HSE06": 3.86, "dielectric-dependent hybrid": 3.97}, {"member": "(111)", "r²SCAN+rVV10": 2.69, "PBEsol": 2.3, "LDA": 2.34, "HSE06": 3.82, "dielectric-dependent hybrid": 3.86}], "agreement": {"margin": 0.02, "all methods": {"on_each_member's_sign": {"agree": 3, "disagree": 0}, "on_each_pair's_order": {"agree": 0, "disagree": 0, "too_close_to_tell": 3}}, "PBEsol against r²SCAN+rVV10": {"on_each_member's_sign": {"agree": 3, "disagree": 0}, "on_each_pair's_order": {"agree": 1, "disagree": 0, "too_close_to_tell": 2}, "mean_difference": -0.36, "mean_absolute_difference_as_percent_of_the_mean_size": 13.4, "mean_absolute_difference_in_changes_between_members_as_percent_of_their_mean_size": 90.0}, "LDA against r²SCAN+rVV10": {"on_each_member's_sign": {"agree": 3, "disagree": 0}, "on_each_pair's_order": {"agree": 2, "disagree": 0, "too_close_to_tell": 1}, "mean_difference": -0.433, "mean_absolute_difference_as_percent_of_the_mean_size": 16.2, "mean_absolute_difference_in_changes_between_members_as_percent_of_their_mean_size": 230.0}, "HSE06 against r²SCAN+rVV10": {"on_each_member's_sign": {"agree": 3, "disagree": 0}, "on_each_pair's_order": {"agree": 3, "disagree": 0}, "mean_difference": 1.13, "mean_absolute_difference_as_percent_of_the_mean_size": 42.2, "mean_absolute_difference_in_changes_between_members_as_percent_of_their_mean_size": 20.0}, "dielectric-dependent hybrid against r²SCAN+rVV10": {"on_each_member's_sign": {"agree": 3, "disagree": 0}, "on_each_pair's_order": {"agree": 3, "disagree": 0}, "mean_difference": 1.21, "mean_absolute_difference_as_percent_of_the_mean_size": 45.2, "mean_absolute_difference_in_changes_between_members_as_percent_of_their_mean_size": 80.0}}}]}